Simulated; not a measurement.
{"formula": "Sc4Hf3O12", "space_group": "P1", "property": "effective masses", "method": {"name": "r²SCAN without spin–orbit coupling or phonons, as the bare bands' conductivity masses, averaged over each edge's carriers at 300 K", "program": "The DFT code and BoltzTraP2 26.3.1"}, "notes": ["A carrier's mass is the harmonic mean over directions.", "The distance to the next band is the least at one k-point, among the states within 0.1 eV of the edge.", "A density-of-states mass gives the effective density of states at 300 K, and can lie under the conductivity mass where a band isn't parabolic.", "Coordinates of k are in the reciprocal axes of the conventional cell.", "The remaining notes are on the crystal's structure and ground state.", "The gap in r²SCAN is typically 20 to 30% too narrow, by our tests."], "caution": "Some of these results are doubtful; see the notes after them.", "values": {"electron_mass_mₑ": 4.5, "electron_masses_by_direction_mₑ": {"at 18° from a": 2.7, "at 17° from the normal to the ac plane": 4.4, "at 5° from c": 16}, "electron_density_of_states_mass_mₑ": 4.0, "effective_density_of_conduction_states_at_300_K_per_cm3": 2e+20, "conduction_bottom_at": "zone-boundary point k = (−0.5, 0.5, 0.5)", "distance_to_the_next_conduction_band_eV": 0.02, "hole_mass_mₑ": 7.4, "hole_masses_by_direction_mₑ": {"at 23° from [10−1]": 5.6, "at 21° from the normal to the ac plane": 7.6, "at 30° from [1−11]": 10}, "hole_density_of_states_mass_mₑ": 10, "effective_density_of_valence_states_at_300_K_per_cm3": 8.2e+20, "valence_top_at": "near k = (−0.52, 0.1, 0.29)", "distance_to_the_next_valence_band_eV": 0.0}, "structure": {"cell": {"a": 6.14, "b": 6.152, "c": 18.028, "alpha": 96.67, "beta": 96.77, "gamma": 99.67}, "sites": [["Sc", "1a", 0, 0, 0], ["Sc", "1a", 0.0018, 0.1083, 0.8238], ["Sc", "1a", 0.1225, 0.7715, 0.4054], ["Sc", "1a", 0.1323, 0.6571, 0.5815], ["Sc", "1a", 0.2297, 0.5852, 0.7626], ["Sc", "1a", 0.3291, 0.3241, 0.3336], ["Sc", "1a", 0.3376, 0.441, 0.1579], ["Sc", "1a", 0.3891, 0.2122, 0.5351], ["Sc", "1a", 0.4623, 0.9886, 0.9164], ["Sc", "1a", 0.5628, 0.9155, 0.0957], ["Sc", "1a", 0.6649, 0.6614, 0.667], ["Sc", "1a", 0.7971, 0.3207, 0.2507], ["Hf", "1a", 0.0661, 0.8849, 0.2012], ["Hf", "1a", 0.2222, 0.5137, 0.9713], ["Hf", "1a", 0.4585, 0.1037, 0.7392], ["Hf", "1a", 0.554, 0.8434, 0.305], ["Hf", "1a", 0.6448, 0.7758, 0.4919], ["Hf", "1a", 0.732, 0.5524, 0.8673], ["Hf", "1a", 0.7916, 0.4361, 0.0742], ["Hf", "1a", 0.8862, 0.1858, 0.6375], ["Hf", "1a", 0.9045, 0.2529, 0.4337], ["O", "1a", 0.0208, 0.4405, 0.3461], ["O", "1a", 0.0328, 0.4625, 0.8435], ["O", "1a", 0.0938, 0.3066, 0.5608], ["O", "1a", 0.1019, 0.3283, 0.0626], ["O", "1a", 0.1657, 0.226, 0.7231], ["O", "1a", 0.1786, 0.2215, 0.2216], ["O", "1a", 0.2181, 0.1906, 0.9305], ["O", "1a", 0.2185, 0.1895, 0.4277], ["O", "1a", 0.2297, 0.8899, 0.3092], ["O", "1a", 0.2518, 0.9126, 0.8088], ["O", "1a", 0.2844, 0.8628, 0.0103], ["O", "1a", 0.3, 0.8625, 0.5132], ["O", "1a", 0.3579, 0.7855, 0.6768], ["O", "1a", 0.3674, 0.7947, 0.1776], ["O", "1a", 0.4354, 0.6511, 0.394], ["O", "1a", 0.4489, 0.6395, 0.9033], ["O", "1a", 0.4989, 0.5567, 0.0587], ["O", "1a", 0.5103, 0.5529, 0.5573], ["O", "1a", 0.5524, 0.521, 0.2638], ["O", "1a", 0.5588, 0.5233, 0.761], ["O", "1a", 0.5611, 0.2237, 0.6429], ["O", "1a", 0.5871, 0.2427, 0.1426], ["O", "1a", 0.6184, 0.2082, 0.8484], ["O", "1a", 0.6216, 0.1972, 0.3472], ["O", "1a", 0.692, 0.1171, 0.0106], ["O", "1a", 0.6905, 0.1232, 0.5095], ["O", "1a", 0.7693, 0.9938, 0.7284], ["O", "1a", 0.7843, 0.9716, 0.2388], ["O", "1a", 0.8253, 0.8953, 0.3968], ["O", "1a", 0.8477, 0.8884, 0.8886], ["O", "1a", 0.8815, 0.8603, 0.5947], ["O", "1a", 0.8907, 0.5499, 0.9754], ["O", "1a", 0.8925, 0.8527, 0.0942], ["O", "1a", 0.8962, 0.5763, 0.4765], ["O", "1a", 0.951, 0.5415, 0.1832], ["O", "1a", 0.9546, 0.5329, 0.676]], "relaxed_in": "r²SCAN", "starting_structure": "a calculated one from the Materials Project"}, "ground_state": {"method": "r²SCAN", "program": "dft", "energy_above_hull_meV_per_atom": 15, "magnetic_order": "none"}, "notes_on_the_results": {"on_the_method": {"known_error": "We have no test on bands as narrow as its electrons' and holes', whose masses depend strongly on the functional, and whose real carriers often hop as small polarons."}}, "run_times": {"this_property": ["r²SCAN single point with band energies, 6 runs (57 atoms, 16 k-points): from 25 s (bands at 2 k-points) to 8.0 min (bands at 320 k-points) on 16 vCPUs (AMD EPYC), summing to 22 min.", "BoltzTraP2, band interpolation and Boltzmann transport (57 atoms, 21 bands, 425 irreducible k-points): 9 s on 4 vCPUs (AMD EPYC).", "Together these used 5.9 vCPU-hours."]}}